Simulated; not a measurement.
{"formula": "CsGaSnS4", "space_group": "P2_1/m", "property": "orbital make-up of the electronic states", "method": {"name": "r²SCAN+rVV10, with Löwdin's projections of the states", "program": "our DFT code", "known_error": "In our tests on 61 crystals, our DFT code and VASP agreed within 0.05 eV on a centre and 1 point on a share nine times in ten, but another choice of orbitals often changes a share by 10 to 60% of itself, and typically moves a centre by 0.1 eV, or by 0.3 for an early metal's d and 0.7 for a metal's p."}, "notes": ["Our DFT code projects the states on free atoms' orbitals, made orthogonal by Löwdin's method, and our own script averages over energy, so counts and shares are approximate.", "A shell's centre is the mean energy of the middle 80% of its filled states, over all its element's atoms, and its marks are the means around their 10% and 90% points. Its count includes its share of the bonds, so a formally empty shell has one too.", "Energies are from the valence-band top, and states are counted down to −17 eV. A shell may have gaps between its marks, so its centre is a mean and needn't be a level. Weight in a distant band can pull a mark far out, and the centre too.", "The shares of the highest filled and the lowest empty state are means over any states that are degenerate with them. Those within 0.3 eV can differ, since a flatter band nearby can outweigh that state.", "The rest of the states lies in shells that aren't named, such as most elements' outer s, or in no orbital, as between the atoms. Most metals' empty p shells aren't projected on, so their neighbours' counts and shares take in part of that weight.", "The empty d shell of Cs isn't projected on, so the other atoms' shares take in part of that weight.", "These states are calculated without spin–orbit coupling, which would split Cs 5p and Sn 5p.", "The remaining notes are on the crystal's structure and ground state.", "The gap in r²SCAN+rVV10 is typically 20 to 30% too narrow, by our tests."], "values": {"filled_shells": {"Cs 5p": {"electrons_per_atom": 6.0, "centre_eV": -7.92, "lower_mark_eV": -8.0, "upper_mark_eV": -7.7}, "Ga 4s": {"electrons_per_atom": 0.9, "centre_eV": -7.42, "lower_mark_eV": -13.6, "upper_mark_eV": -5.0}, "Ga 4p": {"electrons_per_atom": 1.7, "centre_eV": null, "lower_mark_eV": null, "upper_mark_eV": -2.0}, "Sn 5s": {"electrons_per_atom": 1.1, "centre_eV": -8.09, "lower_mark_eV": -13.6, "upper_mark_eV": -5.7}, "Sn 5p": {"electrons_per_atom": 1.9, "centre_eV": null, "lower_mark_eV": null, "upper_mark_eV": -2.3}, "S 3p": {"electrons_per_atom": 4.7, "centre_eV": -2.17, "lower_mark_eV": -5.1, "upper_mark_eV": -0.7}}, "shares_within_0.3_eV_of_the_valence_band_top_percent": {"S 3p": 98, "the rest": 2}, "shares_within_0.3_eV_of_the_conduction_band_bottom_percent": {"S 3p": 48, "Sn 5s": 34, "Ga 4s": 2, "Sn 5p": 2, "Ga 4p": 2, "the rest": 12}, "shares_of_the_highest_filled_state_percent": {"S 3p": 98, "the rest": 1}, "shares_of_the_lowest_empty_state_percent": {"S 3p": 44, "Sn 5s": 38, "Sn 5p": 3, "Ga 4s": 2, "Ga 4p": 2, "the rest": 11}}, "structure": {"cell": {"a": 6.171, "b": 7.354, "c": 9.329, "beta": 106.49}, "sites": [["Cs", "2e", 0.2299, 0.25, 0.4031], ["Ga", "2e", 0.6624, 0.25, 0.8163], ["Sn", "2e", 0.1723, 0.25, 0.8302], ["S", "2e", 0.8276, 0.25, 0.6233], ["S", "2e", 0.9773, 0.25, 1.0177], ["S", "4f", 0.4173, 0.0103, 0.7939]], "relaxed_in": "r²SCAN+rVV10", "starting_structure": "a calculated one from the Alexandria database"}, "ground_state": {"method": "r²SCAN+rVV10", "program": "our DFT code", "energy_above_hull_meV_per_atom": 71, "magnetic_order": "none"}, "notes_on_the_results": {"notes": ["Part of Ga 4p lies far down, among the s bands, which pull its lower mark down to −12.8 eV, and can pull its centre too, which comes out at −6.39 eV, so neither is given as a value.", "Part of Sn 5p lies far down, among the s bands, which pull its lower mark down to −12.7 eV, and can pull its centre too, which comes out at −5.76 eV, so neither is given as a value.", "The highest energy at which Cs 5p holds most of the states is −7.81 eV, and the next band begins 0.85 eV above that."]}, "run_times": {"this_property": ["Our DFT code, r²SCAN+rVV10 single point with density of states (14 atoms, 60 k-points, 560-point k-mesh for the density of states): 77 s on 16 vCPUs (Intel Xeon)."]}}